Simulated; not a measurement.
{"formula": "RhIrGe2", "space_group": "P2_1/m", "property": "optical response and colour of a metal", "method": {"name": "r²SCAN", "program": "dft", "known_error": "In our tests on 21 metals, its reflectance near 633 nm missed the measured one by 4 percentage points in the median, but by 19 to 28 in copper, TiN and AuAl₂, and in an earlier test by 38 in VN."}, "notes": ["The spectrum is that of independent particles, without local fields or spin–orbit coupling. The free electrons' damping isn't calculated, but taken as 0.1 eV. The transitions between bands are smeared by 0.1 eV, and their lifetimes, which would smooth peaks and dips, are left out.", "A reflectance is a flat surface's at normal incidence, and the colour is that of its mirror reflection in daylight. They and ε are means over polarisations. The film is free-standing and has that mean ε, and the sunlight is AM1.5G. The sphere is far smaller than the wavelength, and a value for a range is a mean over photon energy.", "The lowest plasmon is taken as the first energy at which ε₁ rises through zero with an ε₂ under 2, or under 5 if that zero is sharp. The strongest peak of energy loss can lie far higher. Over 8 eV ε₁ often grazes zero, so the plasmon can be many eV wide, and another zero could have counted. Its energy hasn't been tested against measurement."], "values": {"unscreened_plasma_energy_of_free_electrons_eV": 4.61, "least_unscreened_plasma_energy_over_polarisations_eV": 2.89, "polarisation_of_plasmon_and_onset": "in the direction in which the crystal conducts best", "lowest_plasmon_eV": 20.86, "interband_onset_eV": null, "reflectance_percent": {"450 nm": 47, "550 nm": 45, "633 nm": 46, "650 nm": 46}, "permittivity_at_633_nm": {"ε1": 8.6, "ε2": 16}, "interband_ε2": {"0.5 eV": 21, "0.75 eV": 12, "1 eV": 9.9, "1.25 eV": 10, "1.5 eV": 12, "2 eV": 15, "3 eV": 13, "5 eV": 12}, "colour_CIELAB": {"L*": 73, "a*": 0, "b*": -2, "C*": 2}, "sunlight_absorbed_by_an_opaque_piece_percent": 51, "daylight_through_a_10_nm_film_percent": 27, "width_of_hyperbolic_range_eV": 0.24, "absorption_of_a_small_sphere_in_water_um2_per_um3": {"400 to 700 nm": 12, "700 to 1350 nm": 5.9}, "mean_interband_ε2_from_800_to_2500_nm": 12}, "structure": {"cell": {"a": 5.612, "b": 3.472, "c": 6.322, "beta": 90.07}, "sites": [["Rh", "2e", 0.004, 0.25, 0.2928], ["Ir", "2e", 0.504, 0.25, 0.2066], ["Ge", "2e", 0.1949, 0.25, 0.9256], ["Ge", "2e", 0.6916, 0.25, 0.5723]], "relaxed_in": "r²SCAN", "starting_structure": "a calculated one from the Open Quantum Materials Database"}, "ground_state": {"method": "r²SCAN", "program": "dft", "energy_above_hull_meV_per_atom": 0, "magnetic_order": "none"}, "notes_on_the_results": {"notes": ["The free electrons' plasma energy is 4.61 eV (6.2 along b, 4.1 along c and 2.9 along a). The plasmon is given for light polarised in the direction in which the crystal conducts best. That polarisation's ε₁ first rises through zero at 1.50 eV, but with an ε₂ of 11 that is too damped to count as a plasmon. The lowest zero that is sharp, or has little loss, is the plasmon at 20.86 eV.", "Up to 8 eV, the mean ε₂ of the transitions between bands has a local peak of 17 at 2.5 eV. For light polarised in the direction in which the crystal conducts best, the ε₂ of the transitions between bands is already over 1 at 0.3 eV, the lowest energy that is looked at, so no onset is given. A clear window, in which it stays under 1 just above the plasmon, is looked for only where the plasmon lies under 5 eV.", "At 633 nm, depending on the polarisation, the reflectance runs from 40 to 49%, a contrast of 9 points.", "The absorption of a small sphere of it in water has no strong, clear peak between 0.5 and 5 eV, but rises to 33 μm² per μm³ by 5 eV. The sphere's plasmon needs ε₁ near −3.5 and a small ε₂.", "From 0.97 eV to 1.21 eV the crystal is hyperbolic: ε₁ is negative for one polarisation and positive for another, and in both larger in size than ε₂. The loss matters least at 1.04 eV, where ε is −22 + 14i along b and 8.6 + 5.5i at 3° from a. Its lower end is set by the positive ε₁, and just beyond it ε is 5.9 + 6.0i at 9° from a. Its upper end is set by the negative ε₁, and just beyond it ε is −11 + 11i along b."]}, "run_times": {"this_property": ["r²SCAN single point with independent-particle optics (8 atoms, 480 k-points, 240-point k-mesh for the optics, 122 bands, k·p interpolation between the k-points): 2.4 min on 4 vCPUs (AMD EPYC)."]}}